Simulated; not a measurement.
{"formula": "TiCrB", "space_group": "C2/m", "property": "optical response and colour of a metal", "method": {"name": "r²SCAN", "program": "dft", "known_error": "In our tests on 21 metals, its reflectance near 633 nm missed the measured one by 4 percentage points in the median, but by 19 to 28 in copper, TiN and AuAl₂, and in an earlier test by 38 in VN."}, "notes": ["The spectrum is that of independent particles, without local fields or spin–orbit coupling. The free electrons' damping isn't calculated, but taken as 0.1 eV. The transitions between bands are smeared by 0.1 eV, and their lifetimes, which would smooth peaks and dips, are left out.", "A reflectance is a flat surface's at normal incidence, and the colour is that of its mirror reflection in daylight. They and ε are means over polarisations. The film is free-standing and has that mean ε, and the sunlight is AM1.5G. The sphere is far smaller than the wavelength, and a value for a range is a mean over photon energy. The dip is the lowest clear local minimum from 390 to 750 nm, and its place is only rough.", "The lowest plasmon is taken as the first energy at which ε₁ rises through zero with an ε₂ under 2, or under 5 if that zero is sharp. The strongest peak of energy loss can lie far higher. Over 8 eV ε₁ often grazes zero, so the plasmon can be many eV wide, and another zero could have counted. Its energy hasn't been tested against measurement.", "The remaining notes are on the crystal's structure and ground state.", "r²SCAN puts the magnetic metals Cr, Fe and Co too low in energy beside many of their compounds, so one that has been made can seem unstable, most of all where that element is among its competing phases."], "values": {"unscreened_plasma_energy_of_free_electrons_eV": 3.76, "least_unscreened_plasma_energy_over_polarisations_eV": 3.47, "polarisation_of_plasmon_and_onset": "in the direction in which the crystal conducts best", "lowest_plasmon_eV": 21.93, "interband_onset_eV": null, "reflectance_percent": {"450 nm": 54, "550 nm": 53, "633 nm": 55, "650 nm": 55}, "permittivity_at_633_nm": {"ε1": 6.7, "ε2": 27}, "dip_in_reflectance": {"wavelength_nm": 410, "reflectance_percent": 52}, "interband_ε2": {"0.5 eV": 57, "0.75 eV": 34, "1 eV": 34, "1.25 eV": 29, "1.5 eV": 26, "2 eV": 26, "3 eV": 20, "5 eV": 11}, "colour_CIELAB": {"L*": 78, "a*": 1, "b*": 0, "C*": 1}, "sunlight_absorbed_by_an_opaque_piece_percent": 44, "daylight_through_a_10_nm_film_percent": 18, "width_of_hyperbolic_range_eV": 0.0, "absorption_of_a_small_sphere_in_water_um2_per_um3": {"400 to 700 nm": 10, "700 to 1350 nm": 4.3}, "mean_interband_ε2_from_800_to_2500_nm": 33}, "structure": {"cell": {"a": 8.612, "b": 3.079, "c": 5.964, "beta": 124.3}, "sites": [["Ti", "4i", 0.0844, 0, 0.3298], ["Cr", "4i", 0.3072, 0, 0.9184], ["B", "4i", 0.3819, 0, 0.3493]], "relaxed_in": "r²SCAN", "starting_structure": "a calculated one from the Alexandria database"}, "ground_state": {"method": "r²SCAN", "program": "dft", "energy_above_hull_meV_per_atom": 107, "magnetic_order": "none"}, "notes_on_the_results": {"notes": ["The free electrons' plasma energy is 3.76 eV (4.2 along b, 3.6 at 18° from c and 3.5 at 52° from a). The plasmon is given for light polarised in the direction in which the crystal conducts best. That polarisation's ε₁ first rises through zero at 0.87 eV, but with an ε₂ of 28 that is too damped to count as a plasmon. The lowest zero that is sharp, or has little loss, is the plasmon at 21.93 eV.", "For light polarised in the direction in which the crystal conducts best, the ε₂ of the transitions between bands is already over 1 at 0.3 eV, the lowest energy that is looked at, so no onset is given. A clear window, in which it stays under 1 just above the plasmon, is looked for only where the plasmon lies under 5 eV.", "At 633 nm, depending on the polarisation, the reflectance runs from 53 to 58%, a contrast of 5 points.", "The absorption of a small sphere of it in water has no strong, clear peak between 0.5 and 5 eV, but rises to 51 μm² per μm³ by 5 eV. The sphere's plasmon needs ε₁ near −3.5 and a small ε₂.", "From 3.18 eV to 3.77 eV, ε₁ is negative for one polarisation and positive for another, and that is the widest of several such stretches. But to count as hyperbolic it has to be larger in size than ε₂ in both, and no such range is 0.05 eV wide. Within that stretch it comes nearest at 3.56 eV, where ε is −2.4 + 17i at 12° from a and 2.8 + 19i at 46° from c."]}, "run_times": {"this_property": ["r²SCAN single point with independent-particle optics (6 atoms, 960 k-points, 480-point k-mesh for the optics, 73 bands, k·p interpolation between the k-points): 99 s on 4 vCPUs (Intel Xeon)."]}}